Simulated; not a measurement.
{"formula": "ZnPdF6", "space_group": "R-3", "property": "Bader charges", "method": {"name": "r²SCAN, with Bader's analysis of the density", "program": "our DFT code", "known_error": "In our tests on over 100 crystals, our DFT code's and VASP's mean charges of an element differed by 0.01 e in the median, and by about 0.3 e at most, in perchlorates, where our DFT code's match a calculation with all the electrons."}, "notes": ["A Bader charge is not an oxidation state: in a salt it's usually smaller, and in an alloy it also counts how the atoms share the space.", "Our own script averages the atoms' charges, and gives any maximum of the density on a bond between two like atoms of a non-metal or metalloid to those atoms.", "The remaining notes are on the crystal's structure and ground state.", "In our tests on compounds of Rh, Ir, Pd, Pt or Au with oxygen or a halogen, the gap in r²SCAN was typically 30 to 50% narrower than HSE06's, which may itself be too wide."], "structure": {"cell": {"a": 4.953, "c": 13.65}, "sites": [["Zn", "3a", 0, 0, 0], ["Pd", "3b", 0, 0, 0.5], ["F", "18f", 0.0102, 0.3594, 0.2485]], "relaxed_in": "r²SCAN", "starting_structure": "a measured one from the Crystallography Open Database"}, "values": {"mean_charges_e": {"Zn": 1.59, "Pd": 1.93, "F": -0.59}, "mean_basin_volumes_Å3": {"Zn": 8.3, "Pd": 10.3, "F": 13.0}}, "ground_state": {"method": "r²SCAN", "program": "our DFT code", "energy_above_hull_meV_per_atom": 0, "magnetic_order": "none"}, "run_times": {"this_property": ["Our DFT code, r²SCAN single point with Bader charges (8 atoms, 432 k-points): 9 s on 4 vCPUs (Intel Xeon)."]}}